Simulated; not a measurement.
{"formula": "Mn2GaN", "space_group": "P6_3/mmc", "property": "magnetic ground state among collinear orders", "method": {"name": "r²SCAN", "program": "dft", "known_error": "On metals of V to Ni other than oxides and halides in our tests, it told rightly whether a magnet has a net moment or is an antiferromagnet in 82 of 96, made strong magnets' net moments 14% too large on average, and gave moments to 13 of 22 that have no magnetic order. Its competing phases and elements may have used any of our builds. Put on one zero, their energies agreed within 0.13 meV per atom in nine of ten, but about one magnetic run in fifty ended in another state."}, "notes": ["The moments are spins alone, and a site's is that within a sphere whose radius is about 0.4 of its atom's shortest bond.", "Plain r²SCAN's moments in the antiferromagnetic metals that we tested were about right where the measured ones are large, but 1 to 2 μB too high where those are about 2 μB or less. Plain r²SCAN also gives moments, small or large, to many metals that have no magnetic order.", "r²SCAN's large moments on Mn made several metals' volumes over 5% too large in our tests."], "caution": "Some of these results are doubtful; see the notes after them.", "structure": {"cell": {"a": 2.925, "c": 12.942}, "sites": [["Mn", "4f", "1/3", "2/3", 0.5879], ["Ga", "2c", "1/3", "2/3", 0.25], ["N", "2a", 0, 0, 0]], "relaxed_in": "r²SCAN", "starting_structure": "a calculated one from the Open Quantum Materials Database"}, "values": {"magnetic_order": "antiferromagnetic", "kind_of_order_is_decided_in_this_method": true, "net_moment_μB_per_formula_unit": 0.0, "site_moments_μB": {"Mn": [3.04, -3.04], "Ga": [0.07, -0.07]}, "list_of_orders": [{"order": "the ground state's order (spins opposed in 2/3 of the Mn–Mn pairs at 2.85 Å, none at 4.07 Å and none at 4.10 Å)", "energy_meV_per_magnetic_atom": -164}, {"order": "spins opposed in 2/3 of the Mn–Mn pairs at 2.85 Å, none at 4.07 Å and all at 4.10 Å", "energy_meV_per_magnetic_atom": -160}, {"order": "spins opposed in 1/3 of the Mn–Mn pairs at 2.85 Å, all at 4.07 Å and all at 4.10 Å", "energy_meV_per_magnetic_atom": -140}, {"order": "spins opposed in 1/3 of the Mn–Mn pairs at 2.85 Å, all at 4.07 Å and none at 4.10 Å", "energy_meV_per_magnetic_atom": -118}, {"order": "parallel spins", "energy_meV_per_magnetic_atom": 0}]}, "ground_state": {"method": "r²SCAN", "program": "dft", "energy_above_hull_meV_per_atom": 35}, "notes_on_the_results": {"notes": ["By their coarse meshes of k-points, the list's energies can be several meV off.", "Spins are opposed in 2/3 of the Mn–Mn pairs at 2.83 Å and in 2/3 at 2.92 Å. The spins form alternating (110) layers, 1.5 Å apart. The pairs that N bridges at over 140° are Mn–N–Mn at 4.07 Å (180°), all parallel.", "This is the lowest state found from ten collinear starts. The list's distances and energies, per Mn, are from rougher runs with fewer k-points, on the structure relaxed from parallel spins. With the two compared states relaxed and with the full k-points, this state lies 184 meV per Mn below parallel spins. The list leaves out further states, from −85 up.", "In its magnetic order, a distortion strains the crystal by up to 0.2% and shifts atoms by up to 0.05 Å, which is averaged out in the structure that is given. Before that averaging, Mn has 3 N (1 at 1.99 and 2 at 2.06 Å)."]}}